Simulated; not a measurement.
{"formula": "Na", "space_group": "P6_3/mmc", "property": "relaxed structure and formation energy", "method": {"name": "r²SCAN", "program": "dft", "known_error": "On elements in our tests, it missed measured volumes by 1.5% on average. Its competing phases and elements may have used one too. Put on one zero, their energies agreed within 0.13 meV per atom in nine of ten, but about one magnetic run in fifty ended in another state."}, "notes": ["A learned potential took the relaxation's first steps, and DFT finished it. No distortion of lower symmetry was looked for, except any that an order of spins or orbitals brings, so the crystal may be unstable against one.", "The hull is built from a list of measured and predicted phases of these elements, in the same method. Most of those were relaxed by a learned potential and then loosely by DFT, which in a few left the potential's cell as it was.", "The states at the Fermi level are averaged over about 0.1 eV.", "The formation energy is relative to bcc Na.", "The relaxed crystal is itself among the listed phases, one from the Materials Project."], "structure": {"cell": {"a": 3.775, "c": 6.115}, "sites": [["Na", "2c", "1/3", "2/3", 0.25]], "relaxed_in": "r²SCAN", "before_relaxation": {"source": "a calculated one from the Materials Project", "space_group": "P6_3/mmc", "cell": {"a": 3.689, "c": 6.269}, "sites": [["Na", "2c", "1/3", "2/3", 0.25]]}}, "values": {"formation_energy_eV_per_atom": 0.0, "energy_above_hull_meV_per_atom": 0, "cohesive_energy_eV_per_atom": 1.08, "band_gap_eV": 0.0, "states_at_fermi_level_per_eV_per_atom": 0.46, "unenhanced_sommerfeld_coefficient_mJ_per_K2_per_mol_of_atoms": 1.08, "density_g_per_cm3": 1.01, "volume_Å3_per_atom": 37.74, "magnetic_order": "none", "dimensions_of_bonding": 3, "is_polar": false, "nearest_neighbours_Å": {"Na–Na": 3.76}, "neighbours": {"Na": "12 Na (6 at 3.76 and 6 at 3.78 Å) [anticuboctahedron]"}}, "measured": ["Measured on Na (bcc, Im-3m): Sommerfeld coefficient 1.38 mJ/(K²·mol of atoms).", "Measured on Na (Im-3m): Sommerfeld coefficient 1.37 mJ/(K²·mol of atoms) (low-temperature specific heat).", "Measured on Na (bcc, Im-3m): band gap 0 eV (a metal, no gap).", "Measured on Na (phase not stated): band gap 0 eV (a metal, no gap).", "Measured on Na (bcc, Im-3m): cohesive energy 1.13 eV per atom.", "Measured on Na (Im-3m): cohesive energy 107.5 kJ/mol (sublimation enthalpy to atoms).", "Measured on Na (Im-3m): cohesive energy 25.6 kcal/mol (298 K).", "Measured: density 1.009 g/cm³ (hcp, 5 K, X-ray).", "Measured: volume 37.81 Å³/atom (5 K, diffraction)."], "notes_on_the_results": {"notes": ["Another structure of this formula, a measured one (COD 9011002) in space group Im-3m, lies 1 meV per atom above the crystal, which counts as a tie, and has nearly the same volume.", "No moments survive from a start with parallel spins."]}, "run_times": {"relaxation_and_ground_state": ["r²SCAN single point (2 atoms, 144 k-points, spin-polarised): 7 s on 4 vCPUs (AMD EPYC).", "r²SCAN relaxation, 2 runs (2 atoms, 5 steps): 12 s (1,352 k-points) and 17 s (3,300 k-points) on 4 vCPUs (AMD EPYC).", "r²SCAN single point with band energies (2 atoms, 847 k-points, bands at 222 k-points): 7 s on 4 vCPUs (AMD EPYC).", "Together these used 2.9 vCPU-minutes."]}}